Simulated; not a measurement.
{"formula": "LiCdP", "space_group": "F-43m", "property": "the band gap in LAK, TASK, mTASK or HLE17, semilocal stand-ins for a hybrid", "method": {"name": "a meta-GGA made for gaps, starting from the crystal as relaxed in r²SCAN", "program": "VASP 6.6.1", "settings": {"functional": "TASK"}, "run_in": "TASK", "in_general": "Each meta-GGA is self-consistent on the ground state's structure and magnetic order, without spin–orbit coupling. Against measured gaps, our mean signed errors for s–p semiconductors and for insulators over 4.5 eV were: TASK +0.1 and −0.5 eV, mTASK +0.4 and +0.5, LAK −0.2 and −2.4, HLE17 −0.3 and −1.7, and r²SCAN −0.6 and −2.5. All were low for oxides with empty d shells, and TASK averaged −0.7 in oxides and fluorides. VASP gives the levels, and our own scripts find the band edges. Any check in GPAW calls Libxc through a wrapper of our own for LAK and HLE17, and makes some of its PAW files afresh."}, "structure": {"cell": {"a": 6.092}, "sites": [["Li", "4a", 0, 0, 0], ["Cd", "4b", 0.5, 0.5, 0.5], ["P", "4c", 0.25, 0.25, 0.25]], "relaxed_in": "r²SCAN", "starting_structure": "a calculated one from the Open Quantum Materials Database"}, "values": {"band_gap_in_TASK_in_eV": 1.87, "excess_of_the_least_direct_gap_over_the_band_gap_in_TASK_in_eV": 0}, "notes_on_the_results": {"notes": ["Band gap in TASK, by VASP, on the structure that r²SCAN gave: 1.87 eV, direct, at Γ.", "Band gap in r²SCAN itself, by our DFT code in the ground state: 1.11 eV, direct, at Γ."]}, "run_times": {"this_calculation": ["VASP, TASK ground state and band-edge search (3 atoms, 6×6×6 k-mesh): 32 s on 16 vCPUs (Intel Xeon)."]}}